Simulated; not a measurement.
{"formula": "V5Sn", "space_group": "Cmmm", "property": "plasma frequency and Fermi velocity", "method": {"name": "r²SCAN", "program": "The DFT code and BoltzTraP2 26.3.1", "known_error": "In our tests on 28 metals, its plasma frequencies missed the measured ones by 13% in the median and were mostly too high, most of all in the magnets Fe and FeSn, at 1.7 and 2.6 times the measured."}, "notes": ["BoltzTraP2 interpolated the bands from 10774 irreducible k-points. The sums over the Fermi surface are at 300 K, without spin–orbit coupling. The plasma frequency is Drude's, unscreened. All electrons are taken to have one mean free path λ, which isn't calculated. Correlations that make electrons heavier are left out.", "These are the figures of the magnetic order that is given, and can change much with that order."], "caution": "The crystal's structure or ground state is in some doubt; see the notes after the results.", "values": {"plasma_frequency_eV": 2.61, "rms_fermi_velocity_1e5_m_per_s": 2.0, "resistivity_times_mean_free_path_1e-16_ohm_m2": 16.5, "lowest_plasma_frequency_eV": 2.17, "highest_plasma_frequency_eV": 3.13, "resistivity_times_mean_free_path_along_best_axis_1e-16_ohm_m2": 11.9, "resistivity_times_mean_free_path_along_worst_axis_1e-16_ohm_m2": 21.6}, "structure": {"cell": {"a": 4.355, "b": 12.629, "c": 3.191}, "sites": [["V", "2a", 0, 0, 0], ["V", "4i", 0, 0.319, 0], ["V", "4j", 0, 0.163, 0.5], ["Sn", "2c", 0.5, 0, 0.5]], "relaxed_in": "r²SCAN", "starting_structure": "a calculated one from the Alexandria database"}, "ground_state": {"method": "r²SCAN", "program": "dft", "energy_above_hull_meV_per_atom": 37, "magnetic_order": "antiferromagnetic"}, "notes_on_the_results": {"notes": ["The plasma frequency is 3.13 eV along c, 2.44 along b and 2.17 along a, with a root mean square of 2.61.", "The resistivity times λ is 11.9 × 10⁻¹⁶ Ω m² along c, 19.6 along b and 21.6 along a, with a harmonic mean of 16.5.", "The remaining notes are on the crystal's structure and ground state.", "DFT often gives a metal weak moments that the real one lacks, so this one's may not be real."]}, "run_times": {"this_property": ["r²SCAN single point with band energies, 35 runs (12 atoms, 480 k-points, spin-polarised): from 24 s (bands at 210 k-points) to 57 s (bands at 633 k-points) on 16 vCPUs, summing to 24 min.", "BoltzTraP2, band interpolation and Boltzmann transport, 4 runs (12 atoms, 20 bands): from 6 s (77 irreducible k-points) to 15 s (1,455 irreducible k-points) on 4 vCPUs (Intel Xeon), summing to 33 s.", "BoltzTraP2, band interpolation and Boltzmann transport, 2 runs (12 atoms, 20 bands): 51 s (4,063 irreducible k-points) and 7.3 min (10,774 irreducible k-points) on 32 vCPUs (AMD EPYC).", "Together these used 11 vCPU-hours."]}}